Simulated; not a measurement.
{"material": "amorphous Si₀.₈Hf₀.₂O₂ on monolayer WSe₂", "family": "amorphous insulators on monolayer channels", "design": {"channel": "WSe2", "host": "Si", "guest": "Hf", "share": 0.2, "nitrogen": 0}, "what": "one periodic stack of amorphous Si₀.₈Hf₀.₂O₂ and monolayer WSe₂, with two interfaces", "formula": "Hf9W12H8O94Se24Si36", "method": "A stack is periodic, with one perfect trigonal prismatic sheet of 12 formula units between the two faces of a film of the insulator. The film was melted and quenched alone by the learned potential PET-MAD, with every mass set to 25 u, and four hydrogens on each face, which extra anions balance (two H₂O in an oxide). Restraints kept it within 21 Å, the anions apart, and each hydrogen on an anion near its face. That potential, with D3's dispersion, laid the sheet on the film and set the stack's height. Then r²SCAN+rVV10 relaxed its atoms for up to about eight steps at Γ, and r²SCAN at one other k-point lined up the sheet and the film's middle by the potentials at their atoms. The insulator's edges are medians over 6 cells of the glass alone, which PET-MAD quenched and r²SCAN relaxed. They are from PBE0 with 1/ε∞ of exact exchange, in one snapshot of PET-MAD's zero-point and 300 K vibrations. The sheet is cut from the 2H crystal, as r²SCAN+rVV10 relaxes that. Its edges are the free sheet's in HSE06, each moved as spin–orbit coupling moves r²SCAN's. The code is our DFT code, but for the crystal, the spin–orbit shifts and the glass's ε∞, which are VASP's.", "check_against_measurements": {"summary": "This method failed its check, against 20 barriers for holes by photoemission on MoS₂ and WS₂ of one or more layers. A change of insulator was 1.31 eV off (root mean square), where 0.5 was allowed and predicting no change gives 1.28. The values were 1.0 eV off, and the worst, one each of TiO₂ and ZnO, 2.5 eV. Three changes of channel on silica were 0.95 eV off, against 0.57. Six conduction edges by internal photoemission were from 0.4 eV too low to 1.4 eV too high. These figures are from before hydrogen was tethered to the anions in the melt. The channel's gap, which the barrier for electrons subtracts, is unchecked, as are the density, the permittivity and the bonds.", "properties": {}}, "caveats": ["The barriers rest on the dipoles of the film's faces, which the potential and the assumed amount of hydrogen set, and the standard errors leave that out. The potential feels no long-range field, and nothing keeps a film unpolarised. So a stack's barriers are for the film's middle, between faces whose own can differ by 2 eV. An insulator that is grown on a sheet may meet it quite differently, and its screening of the sheet's gap isn't included.", "A stack has a gap if r²SCAN gives it over 0.3 eV at its one k-point. The others are averaged in, and the mean is unsound if they are the majority.", "By our own rule, a cell is partly crystallised if its cations' strongest Bragg peak is over half a perfect crystal's. Glassy ones have 0.15 to 0.4 of it, and some lie between.", "The hybrid's gaps of these glasses can miss those of real films by about 2 eV either way. Silica's is 9.9 eV against a measured 8.9 (Afanas'ev and Stesmans, 2000).", "The quick quench leaves defects in some films, such as molecules of water, or silicon with under four anions."], "against_photoemission": "This very pair wasn't compared. In the check's SiO₂ on multilayer WSe₂, the insulator's conduction edge over the channel's valence edge is 0.41 eV below one group's measured value. This design may miss by another amount.", "this_stack": {"electron_barrier_ev": 2.514, "hole_barrier_ev": 4.678, "r2scan_gap_at_one_k_point_ev": 2.301}, "mean_of_all_stacks": {"electron_barrier_ev": 2.256, "hole_barrier_ev": 4.937, "percent_with_a_gap": 93.75}, "partly_crystallised": false, "strongest_bragg_peak_of_the_cations": 0.227, "closest_pair_across_without_hydrogen": {"atoms": "Se–O", "angstrom": 2.97}, "hydrogens_on_no_anion": 0, "oxygens_with_two_or_more_hydrogens": 0, "silicons_with_under_four_anions": 0, "quench_ps": 13.8, "structure_from_learned_potential": {"lattice_angstrom": [[11.424, 0.0, 0.0], [-5.712, 9.894, 0.0], [0.0, 0.0, 28.03]], "sites_fractional": [["W", 0.1642, 0.6598, 0.0598], ["Se", 0.8315, 0.3271, 0.0006], ["Se", 0.8311, 0.3267, 0.1196], ["W", 0.33, 0.9922, 0.0604], ["Se", 0.9975, 0.6596, 0.0006], ["Se", 0.998, 0.66, 0.1194], ["W", 0.1655, 0.1603, 0.0604], ["Se", 0.8306, 0.8251, 0.0009], ["Se", 0.8312, 0.827, 0.1192], ["W", 0.3313, 0.4933, 0.0602], ["Se", 0.9995, 0.1621, 0.0014], ["Se", 0.9976, 0.16, 0.1192], ["W", 0.4978, 0.8266, 0.0597], ["Se", 0.1652, 0.4935, 0.0006], ["Se", 0.1652, 0.4943, 0.1196], ["W", 0.4979, 0.3263, 0.0605], ["Se", 0.1645, 0.9934, 0.001], ["Se", 0.1638, 0.9928, 0.1197], ["W", 0.6644, 0.6592, 0.0602], ["Se", 0.3318, 0.3264, 0.0009], ["Se", 0.3314, 0.3269, 0.1198], ["W", 0.8321, 0.9931, 0.0594], ["Se", 0.4982, 0.6595, 0.0007], ["Se", 0.4982, 0.6609, 0.1194], ["W", 0.6651, 0.1607, 0.0599], ["Se", 0.3311, 0.8271, 0.0005], ["Se", 0.3309, 0.8257, 0.1189], ["W", 0.8312, 0.4931, 0.0602], ["Se", 0.4963, 0.1586, 0.0016], ["Se", 0.4978, 0.1589, 0.1196], ["W", 0.9976, 0.8261, 0.0601], ["Se", 0.6641, 0.4922, 0.0009], ["Se", 0.6648, 0.4932, 0.1197], ["W", 0.9984, 0.3283, 0.0602], ["Se", 0.6652, 0.9936, 0.0003], ["Se", 0.6666, 0.9943, 0.1179], ["Si", 0.2136, 0.3087, 0.7268], ["O", 0.8454, 0.9534, 0.7394], ["O", 0.7081, 0.792, 0.2459], ["O", 0.0143, 0.9091, 0.5583], ["O", 0.3311, 0.3739, 0.7675], ["O", 0.6798, 0.0726, 0.5738], ["O", 0.6303, 0.508, 0.6656], ["O", 0.8384, 0.928, 0.5098], ["O", 0.9231, 0.0035, 0.2818], ["Hf", 0.2137, 0.3328, 0.372], ["O", 0.6717, 0.4387, 0.4812], ["O", 0.5453, 0.7524, 0.5196], ["O", 0.8707, 0.1897, 0.7526], ["O", 0.0731, 0.5853, 0.724], ["Si", 0.2646, 0.2011, 0.4666], ["O", 0.2487, 0.6079, 0.6562], ["O", 0.8463, 0.2542, 0.5174], ["Si", 0.0096, 0.7627, 0.4235], ["O", 0.8171, 0.8183, 0.8417], ["Si", 0.9107, 0.8376, 0.5143], ["Si", 0.7811, 0.9781, 0.4672], ["O", 0.4068, 0.3505, 0.3581], ["Si", 0.764, 0.524, 0.5268], ["Si", 0.7647, 0.8969, 0.2907], ["Si", 0.4062, 0.6479, 0.333], ["O", 0.7329, 0.2965, 0.3309], ["Si", 0.6329, 0.9853, 0.6218], ["Si", 0.3862, 0.9847, 0.6555], ["O", 0.4382, 0.3328, 0.6078], ["O", 0.5559, 0.0773, 0.3164], ["O", 0.7504, 0.818, 0.3399], ["O", 0.5801, 0.8414, 0.7272], ["Hf", 0.6507, 0.6568, 0.8196], ["O", 0.0567, 0.4316, 0.5652], ["O", 0.3612, 0.7148, 0.2923], ["Si", 0.315, 0.2151, 0.6372], ["O", 0.5364, 0.5902, 0.5935], ["O", 0.1113, 0.2641, 0.2912], ["O", 0.328, 0.6473, 0.747], ["O", 0.6535, 0.4596, 0.3391], ["O", 0.5167, 0.2965, 0.7912], ["O", 0.2891, 0.2044, 0.8383], ["O", 0.9603, 0.9988, 0.9071], ["O", 0.5498, 0.8241, 0.6112], ["O", 0.3968, 0.878, 0.5202], ["Hf", 0.1533, 0.5778, 0.421], ["O", 0.5595, 0.2548, 0.4134], ["O", 0.3385, 0.9115, 0.7069], ["Si", 0.1832, 0.0206, 0.3768], ["Si", 0.2805, 0.8778, 0.5541], ["O", 0.1212, 0.1132, 0.3516], ["O", 0.9009, 0.1139, 0.4423], ["Si", 0.5398, 0.5005, 0.351], ["O", 0.9937, 0.8503, 0.4659], ["Hf", 0.7462, 0.2569, 0.7498], ["O", 0.8424, 0.2199, 0.2719], ["Si", 0.9403, 0.5523, 0.6912], ["Si", 0.4032, 0.3339, 0.808], ["O", 0.444, 0.2216, 0.2763], ["Si", 0.4643, 0.7702, 0.7685], ["Si", 0.2464, 0.0461, 0.8326], ["O", 0.5041, 0.4623, 0.8427], ["O", 0.064, 0.8681, 0.377], ["O", 0.6727, 0.6105, 0.7555], ["O", 0.8049, 0.6811, 0.5237], ["O", 0.9443, 0.0793, 0.8207], ["Si", 0.203, 0.5675, 0.7106], ["O", 0.0545, 0.458, 0.4722], ["O", 0.7294, 0.7625, 0.6784], ["O", 0.7548, 0.5703, 0.8621], ["O", 0.0913, 0.1646, 0.7441], ["O", 0.2411, 0.3104, 0.438], ["Si", 0.5005, 0.6995, 0.575], ["O", 0.5234, 0.7215, 0.8114], ["Hf", 0.1435, 0.6031, 0.5988], ["O", 0.0142, 0.5326, 0.367], ["O", 0.5191, 0.8911, 0.2083], ["O", 0.3584, 0.1092, 0.656], ["Si", 0.6452, 0.7665, 0.3848], ["O", 0.5895, 0.1861, 0.5061], ["Si", 0.5602, 0.2816, 0.4708], ["Si", 0.1558, 0.0492, 0.5546], ["O", 0.3078, 0.0524, 0.3399], ["O", 0.5124, 0.7728, 0.3665], ["O", 0.7783, 0.3435, 0.8119], ["Si", 0.5737, 0.4774, 0.6114], ["O", 0.1307, 0.733, 0.4347], ["Si", 0.7239, 0.8896, 0.7008], ["O", 0.8191, 0.3996, 0.7024], ["O", 0.557, 0.1105, 0.7472], ["O", 0.1845, 0.1343, 0.603], ["O", 0.5732, 0.2448, 0.8982], ["Hf", 0.8284, 0.4548, 0.3822], ["O", 0.0841, 0.9533, 0.835], ["O", 0.2794, 0.2844, 0.6801], ["Si", 0.0756, 0.1056, 0.2944], ["O", 0.327, 0.9547, 0.2555], ["Hf", 0.6457, 0.3688, 0.8454], ["O", 0.8257, 0.3095, 0.4223], ["O", 0.1574, 0.1388, 0.5094], ["O", 0.2803, 0.5358, 0.3655], ["O", 0.3318, 0.6701, 0.4579], ["O", 0.3182, 0.011, 0.8772], ["O", 0.3383, 0.6461, 0.5597], ["Hf", 0.466, 0.9058, 0.2722], ["Si", 0.397, 0.7383, 0.5071], ["O", 0.31, 0.8788, 0.6122], ["O", 0.8932, 0.5041, 0.5265], ["O", 0.4253, 0.8785, 0.7904], ["O", 0.1736, 0.0707, 0.2643], ["O", 0.0378, 0.3123, 0.3845], ["O", 0.4158, 0.2645, 0.486], ["O", 0.9871, 0.5753, 0.6366], ["O", 0.2423, 0.0846, 0.4273], ["Si", 0.4083, 0.9858, 0.7571], ["Si", 0.6927, 0.1339, 0.5209], ["Si", 0.7272, 0.1454, 0.3157], ["O", 0.6694, 0.0167, 0.4831], ["Si", 0.95, 0.9612, 0.8505], ["O", 0.6811, 0.4702, 0.5761], ["Hf", 0.5336, 0.2446, 0.3419], ["Si", 0.9623, 0.4101, 0.52], ["O", 0.8791, 0.6507, 0.7041], ["O", 0.7932, 0.1168, 0.3625], ["O", 0.1485, 0.7327, 0.5491], ["O", 0.2736, 0.0124, 0.5435], ["O", 0.7141, 0.8552, 0.4298], ["Si", 0.887, 0.2161, 0.4057], ["O", 0.7482, 0.0001, 0.6594], ["O", 0.3027, 0.0204, 0.7834], ["O", 0.6805, 0.9774, 0.29], ["O", 0.5451, 0.0391, 0.6492], ["Si", 0.7294, 0.6317, 0.7008], ["O", 0.5912, 0.6069, 0.395], ["Si", 0.3141, 0.0749, 0.2791], ["O", 0.1554, 0.4081, 0.7179], ["O", 0.4876, 0.5732, 0.3113], ["O", 0.8677, 0.6303, 0.412], ["Si", 0.9385, 0.0999, 0.7637], ["H", 0.5903, 0.8696, 0.2051], ["H", 0.6469, 0.699, 0.2543], ["H", 0.0301, 0.271, 0.2848], ["H", 0.8584, 0.3105, 0.268], ["H", 0.3337, 0.937, 0.8707], ["H", 0.007, 0.0934, 0.9147], ["H", 0.8512, 0.629, 0.8621], ["H", 0.4881, 0.1599, 0.8977]]}, "structure_after_r2scan": {"lattice_angstrom": [[11.424, 0.0, 0.0], [-5.712, 9.894, 0.0], [0.0, 0.0, 28.03]], "sites_fractional": [["W", 0.1634, 0.6663, 0.061], ["Se", 0.8298, 0.3332, 0.0014], ["Se", 0.8297, 0.3331, 0.1208], ["W", 0.3288, 0.9986, 0.0617], ["Se", 0.9963, 0.6663, 0.0015], ["Se", 0.9967, 0.6664, 0.1206], ["W", 0.1641, 0.1664, 0.0614], ["Se", 0.8291, 0.8311, 0.0012], ["Se", 0.8299, 0.8333, 0.1207], ["W", 0.3298, 0.4992, 0.0613], ["Se", 0.9981, 0.1682, 0.0021], ["Se", 0.9962, 0.166, 0.1205], ["W", 0.4967, 0.8334, 0.061], ["Se", 0.1636, 0.4996, 0.0016], ["Se", 0.1633, 0.5, 0.1209], ["W", 0.4963, 0.3325, 0.0617], ["Se", 0.1635, 0.9996, 0.0017], ["Se", 0.1624, 0.9991, 0.1212], ["W", 0.6635, 0.666, 0.0612], ["Se", 0.3305, 0.3328, 0.0017], ["Se", 0.3299, 0.3329, 0.1212], ["W", 0.8306, 0.999, 0.0604], ["Se", 0.4966, 0.6659, 0.0017], ["Se", 0.4969, 0.6667, 0.1206], ["W", 0.6635, 0.1668, 0.061], ["Se", 0.3299, 0.8335, 0.0015], ["Se", 0.3295, 0.832, 0.1207], ["W", 0.8297, 0.4994, 0.0612], ["Se", 0.4946, 0.1648, 0.0026], ["Se", 0.4967, 0.1654, 0.1213], ["W", 0.9962, 0.8331, 0.0611], ["Se", 0.6624, 0.4985, 0.0017], ["Se", 0.6635, 0.4997, 0.121], ["W", 0.9966, 0.334, 0.0613], ["Se", 0.6635, 0.0, 0.001], ["Se", 0.6658, 0.0009, 0.1194], ["Si", 0.2122, 0.3065, 0.7269], ["O", 0.8443, 0.9557, 0.7395], ["O", 0.7129, 0.7927, 0.2451], ["O", 0.0184, 0.9064, 0.5572], ["O", 0.3356, 0.3732, 0.7653], ["O", 0.6762, 0.0678, 0.5729], ["O", 0.6358, 0.5105, 0.6653], ["O", 0.8423, 0.9275, 0.5099], ["O", 0.9235, 0.0037, 0.2823], ["Hf", 0.2148, 0.3321, 0.3706], ["O", 0.6777, 0.4375, 0.4797], ["O", 0.5442, 0.7471, 0.5195], ["O", 0.8655, 0.1901, 0.7531], ["O", 0.0751, 0.5854, 0.7237], ["Si", 0.2686, 0.1997, 0.465], ["O", 0.2505, 0.6092, 0.656], ["O", 0.8475, 0.2506, 0.5185], ["Si", 0.0109, 0.761, 0.4223], ["O", 0.8171, 0.8188, 0.8427], ["Si", 0.9141, 0.8363, 0.5132], ["Si", 0.7847, 0.9764, 0.4669], ["O", 0.4067, 0.3503, 0.3565], ["Si", 0.7653, 0.5222, 0.5264], ["Si", 0.7648, 0.8952, 0.2903], ["Si", 0.408, 0.651, 0.3346], ["O", 0.7354, 0.2975, 0.3306], ["Si", 0.6299, 0.9814, 0.6212], ["Si", 0.3803, 0.9764, 0.6554], ["O", 0.4405, 0.3288, 0.6103], ["O", 0.5588, 0.0791, 0.3148], ["O", 0.7511, 0.8162, 0.3396], ["O", 0.5787, 0.8379, 0.7254], ["Hf", 0.6542, 0.6564, 0.8199], ["O", 0.0587, 0.4301, 0.5663], ["O", 0.3625, 0.7214, 0.2955], ["Si", 0.3123, 0.2098, 0.6373], ["O", 0.5327, 0.5848, 0.5939], ["O", 0.113, 0.2644, 0.2925], ["O", 0.3287, 0.6463, 0.7471], ["O", 0.6533, 0.4591, 0.3373], ["O", 0.5217, 0.2966, 0.7909], ["O", 0.2914, 0.2054, 0.8366], ["O", 0.9659, 0.0011, 0.9073], ["O", 0.5483, 0.8201, 0.6107], ["O", 0.3977, 0.874, 0.5202], ["Hf", 0.1501, 0.5703, 0.421], ["O", 0.564, 0.258, 0.4118], ["O", 0.3351, 0.9053, 0.7071], ["Si", 0.1869, 0.0199, 0.3756], ["Si", 0.2799, 0.8733, 0.5534], ["O", 0.1231, 0.112, 0.3515], ["O", 0.9029, 0.1117, 0.4413], ["Si", 0.5401, 0.5002, 0.3499], ["O", 0.9966, 0.8505, 0.4646], ["Hf", 0.7417, 0.2583, 0.7513], ["O", 0.8376, 0.2165, 0.2691], ["Si", 0.9416, 0.5523, 0.6916], ["Si", 0.4068, 0.3338, 0.8064], ["O", 0.4457, 0.223, 0.2749], ["Si", 0.4665, 0.769, 0.768], ["Si", 0.2445, 0.0458, 0.8322], ["O", 0.5054, 0.4616, 0.8414], ["O", 0.069, 0.8668, 0.3759], ["O", 0.6772, 0.6131, 0.7551], ["O", 0.808, 0.6795, 0.5224], ["O", 0.9368, 0.0789, 0.8218], ["Si", 0.2049, 0.5674, 0.7104], ["O", 0.0524, 0.4544, 0.4732], ["O", 0.7348, 0.7656, 0.6777], ["O", 0.7536, 0.5689, 0.8632], ["O", 0.0884, 0.1671, 0.7465], ["O", 0.2438, 0.3074, 0.4362], ["Si", 0.4988, 0.695, 0.5749], ["O", 0.5275, 0.721, 0.8104], ["Hf", 0.1438, 0.6034, 0.5991], ["O", 0.0076, 0.5248, 0.3684], ["O", 0.5158, 0.8732, 0.2085], ["O", 0.3501, 0.0993, 0.6554], ["Si", 0.6485, 0.7641, 0.3851], ["O", 0.5912, 0.1834, 0.5042], ["Si", 0.5636, 0.2808, 0.4695], ["Si", 0.159, 0.0476, 0.5531], ["O", 0.3104, 0.0526, 0.3381], ["O", 0.5147, 0.7716, 0.3693], ["O", 0.777, 0.3407, 0.8138], ["Si", 0.574, 0.4749, 0.6119], ["O", 0.1288, 0.7269, 0.434], ["Si", 0.7247, 0.8902, 0.7004], ["O", 0.819, 0.4013, 0.7038], ["O", 0.5544, 0.1089, 0.7451], ["O", 0.1867, 0.1353, 0.6007], ["O", 0.571, 0.2388, 0.8983], ["Hf", 0.8227, 0.4502, 0.3837], ["O", 0.0818, 0.9563, 0.8324], ["O", 0.2708, 0.2739, 0.6799], ["Si", 0.0761, 0.1049, 0.2943], ["O", 0.3299, 0.9569, 0.2534], ["Hf", 0.6448, 0.3669, 0.8473], ["O", 0.8228, 0.3037, 0.423], ["O", 0.1604, 0.1353, 0.5074], ["O", 0.2811, 0.5356, 0.3659], ["O", 0.3291, 0.6642, 0.4581], ["O", 0.3101, 0.0119, 0.8788], ["O", 0.3369, 0.6421, 0.5596], ["Hf", 0.4679, 0.9062, 0.2702], ["Si", 0.396, 0.7333, 0.507], ["O", 0.3032, 0.8691, 0.612], ["O", 0.893, 0.5002, 0.5283], ["O", 0.4293, 0.8784, 0.7898], ["O", 0.1749, 0.0724, 0.2638], ["O", 0.043, 0.3174, 0.3868], ["O", 0.4197, 0.2647, 0.485], ["O", 0.9866, 0.5727, 0.6366], ["O", 0.2486, 0.0833, 0.426], ["Si", 0.4077, 0.9831, 0.7569], ["Si", 0.6934, 0.1307, 0.5202], ["Si", 0.7293, 0.1462, 0.3147], ["O", 0.672, 0.0141, 0.4825], ["Si", 0.9494, 0.9629, 0.8509], ["O", 0.6777, 0.4677, 0.5747], ["Hf", 0.5349, 0.2447, 0.3397], ["Si", 0.9628, 0.4069, 0.5214], ["O", 0.8841, 0.6544, 0.7035], ["O", 0.8023, 0.1215, 0.3604], ["O", 0.1475, 0.7289, 0.5473], ["O", 0.277, 0.0103, 0.5431], ["O", 0.7206, 0.8522, 0.4301], ["Si", 0.8899, 0.2163, 0.4055], ["O", 0.7466, 0.9994, 0.6586], ["O", 0.3032, 0.0175, 0.7838], ["O", 0.6798, 0.9749, 0.2901], ["O", 0.5389, 0.0329, 0.6475], ["Si", 0.7341, 0.6349, 0.7006], ["O", 0.5934, 0.6038, 0.3947], ["Si", 0.3157, 0.0759, 0.2771], ["O", 0.1574, 0.4082, 0.7167], ["O", 0.4877, 0.5759, 0.3116], ["O", 0.8673, 0.6311, 0.4108], ["Si", 0.9343, 0.1015, 0.7649], ["H", 0.5915, 0.8604, 0.2019], ["H", 0.6533, 0.6981, 0.2512], ["H", 0.0356, 0.2755, 0.284], ["H", 0.852, 0.3053, 0.2621], ["H", 0.3133, 0.9295, 0.8774], ["H", 0.0009, 0.0945, 0.9153], ["H", 0.8476, 0.6282, 0.8703], ["H", 0.484, 0.1565, 0.9001]]}, "definitions": "The barrier for holes is the channel's valence edge less the insulator's, and that for electrons is the insulator's conduction edge less the channel's. By our own rule, the glass's valence edge passes over one filled level for every 20 anions, which in oxides usually puts it 0.2 to 0.7 eV under the highest, and with nitrogen can put it further. Its conduction edge passes over up to as many empty levels that are spread over fewer than ten atoms.", "run_times": ["r²SCAN and HSE06 on the channel in our DFT code, 2 runs (3 to 12 atoms): 24 to 45 s each on 16 vCPUs (AMD EPYC, Intel Xeon).", "melt, quench and vibrations of the glass with PET-MAD, 6 runs (105 atoms): 878 to 936 s each on 4 vCPUs (Intel Xeon).", "r²SCAN relaxation of the glass in our DFT code, 6 runs (105 atoms): 92 to 231 s each on 16 vCPUs (AMD EPYC, Intel Xeon).", "levels of the glass in our DFT code, once with HSE06 and twice with dielectric-dependent PBE0, 6 runs (105 atoms): 227 to 608 s each on 16 vCPUs (AMD EPYC, Intel Xeon).", "melt and quench of the film with PET-MAD, 16 runs (147 atoms): 2,229 to 2,864 s each on 4 vCPUs (AMD EPYC).", "relaxation of the sheet on the film with PET-MAD and D3, 16 runs (183 atoms): 374 to 1,262 s each on 4 vCPUs (AMD EPYC).", "r²SCAN+rVV10 relaxation of the stack in our DFT code, 16 runs (183 atoms): 107 to 355 s each on 16 vCPUs (AMD EPYC, Intel Xeon)."]}